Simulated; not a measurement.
{"formula": "PbBi2S4", "space_group": "Pnma", "property": "relaxed structure and ground state", "method": {"name": "optB88-vdW", "program": "VASP 6.6.1", "in_general": "The crystal is relaxed with density functional theory in VASP, a plane-wave PAW code, using optB88-vdW, a nonlocal van der Waals functional, with spin. DFT starts from a learned potential's guess (PET-MAD or PET-OMat) where that lies near the starting structure, and from the starting structure too where the guess goes far. A few collinear magnetic orders are tried wherever a moment survives, and the relaxation keeps the starting symmetry unless such an order lowers it. All this is at 0 K, for perfectly ordered crystals, without zero-point energy, spin–orbit coupling or a Hubbard U. VASP gives the energies, forces and stresses, and our own optimiser moves the atoms and the cell, with the stress corrected for the finite cutoff.", "caveats": ["Spin–orbit coupling, which is left out, may narrow or close this gap. In our tests on 266 insulators with bismuth, pooled over methods from PBE and r²SCAN to hybrids and G₀W₀, it took 0.45 eV off the gap in the median, and up to 1.7."]}, "structure": {"cell": {"a": 11.842, "b": 4.114, "c": 14.677}, "sites": [["Pb", "4c", 0.2472, 0.25, 0.1524], ["Bi", "4c", 0.0673, 0.25, 0.8912], ["Bi", "4c", 0.102, 0.25, 0.4024], ["S", "4c", 0.0166, 0.25, 0.2136], ["S", "4c", 0.0549, 0.25, 0.5911], ["S", "4c", 0.2629, 0.25, 0.8001], ["S", "4c", 0.3361, 0.25, 0.5126]], "relaxed_in": "optB88-vdW", "starting_structure": "a measured one from the Crystallography Open Database", "before_relaxation": {"space_group": "Pnma", "cell": {"a": 11.802, "b": 4.076, "c": 14.569}, "sites": [["Pb", "4c", 0.2467, 0.25, 0.1526], ["Bi", "4c", 0.0681, 0.25, 0.8906], ["Bi", "4c", 0.1019, 0.25, 0.4053], ["S", "4c", 0.0174, 0.25, 0.2117], ["S", "4c", 0.0532, 0.25, 0.5931], ["S", "4c", 0.2587, 0.25, 0.7972], ["S", "4c", 0.3356, 0.25, 0.5161]]}}, "values": {"volume_Å3_per_atom": 25.54, "density_g_per_cm3": 7.0, "formation_energy_eV_per_atom": -0.497, "band_gap_eV": 1.09, "least_direct_gap_eV": 1.15, "magnetic_order": "none"}, "measured": ["Measured at an unlisted temperature: a = 11.802 Å, b = 4.076 Å and c = 14.569 Å (Olsen et al., Physics and Chemistry of Minerals, 2007; COD 9010916). The relaxed volume is 2.0% larger. In the measured cell, the relaxed fractional coordinates put every atom within 0.07 Å of its measured place."], "notes_on_the_results": {"notes": ["Relaxed PbBi₂S₄: space group Pnma, 28 atoms in the primitive cell, 25.54 Å³ per atom, 7.00 g/cm³", "Neighbours: Pb has 7 S at 2.87 to 3.25 Å [1 more S at 3.75 Å]. Bi1 has 6 S at 2.68 to 3.08 Å [BiS₆ octahedron, uneven bonds, angles 86 to 97°]. Bi2 has 7 S at 2.77 to 3.21 Å. S1 has 3 Bi (2 at 2.75 and 1 at 2.95 Å) and 1 Pb at 2.87 Å. S2 has 3 Bi (2 at 2.77 and 1 at 2.82 Å) and 2 Pb at 3.25 Å. S3 has 3 Bi (1 at 2.68 and 2 at 3.01 Å) and 2 Pb at 2.99 Å. S4 has 4 Bi (2 at 2.95, 1 at 3.08 and 1 at 3.21 Å) and 2 Pb at 3.07 Å.", "DFT ends in this structure both from the starting structure and from a learned potential's guess.", "Formation energy: −0.497 eV per atom, from fcc Pb (space group Fm-3m), rhombohedral Bi (space group R-3m) and orthorhombic S₈ (space group Fddd).", "Magnetism: no moments survive from a start with parallel spins.", "Band gap (optB88-vdW): 1.09 eV, indirect, from a point near k = (0, 0.23, 0.5) to a point near k = (0.42, 0, 0). The least direct gap is 1.15 eV, at a point near k = (0.36, 0, 0). Spin–orbit coupling, which is left out, may narrow or close this gap. In our tests on 266 insulators with bismuth, pooled over methods from PBE and r²SCAN to hybrids and G₀W₀, it took 0.45 eV off the gap in the median, and up to 1.7. Here k is in the reciprocal axes of the conventional cell."]}, "run_times": {"this_calculation": ["The learned potential PET-MAD, first guess at the structure, which DFT may not use (28 atoms): 10 s on 4 vCPUs (AMD EPYC).", "VASP, optB88-vdW single point, 2 runs (28 atoms, 8 k-points, spin-polarised, light settings): 5.8 to 9.2 min each on 32 vCPUs (AMD EPYC).", "The learned potential PET-OMat, finite-difference Hessian to precondition DFT's relaxation, 3 runs (28 atoms): 10 to 15 s each on 4 vCPUs, summing to 38 s.", "VASP, optB88-vdW relaxation, 3 runs (28 atoms): from 4.2 min (6 k-points, 4 steps) to 16 min (8 k-points, 12 steps) on 32 vCPUs (AMD EPYC), summing to 34 min.", "VASP, optB88-vdW single point with band energies (28 atoms, 12 k-points, bands at 92 k-points): 18 min on 32 vCPUs (AMD EPYC).", "Together these used 36 vCPU-hours."]}}